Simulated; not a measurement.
{"formula": "BaMn2Ga9", "space_group": "P6/mmm", "property": "magnetic ground state among collinear orders", "method": {"name": "r²SCAN", "program": "dft", "known_error": "On metals of V to Ni other than oxides and halides in our tests, it told rightly whether a magnet has a net moment or is an antiferromagnet in 82 of 96, made strong magnets' net moments 14% too large on average, and gave moments to 13 of 22 that have no magnetic order. Its competing phases and elements may have used any of our builds. Put on one zero, their energies agreed within 0.13 meV per atom in nine of ten, but about one magnetic run in fifty ended in another state."}, "notes": ["The moments are spins alone, and a site's is that within a sphere whose radius is about 0.4 of its atom's shortest bond.", "Plain r²SCAN's moments in the antiferromagnetic metals that we tested were about right where the measured ones are large, but 1 to 2 μB too high where those are about 2 μB or less. Plain r²SCAN also gives moments, small or large, to many metals that have no magnetic order."], "caution": "Some of these results are doubtful; see the notes after them.", "values": {"magnetic_order": "antiferromagnetic", "kind_of_order_is_decided_in_this_method": true, "net_moment_μB_per_formula_unit": 0.0, "site_moments_μB": {"Mn": [2.53, -2.53]}, "list_of_orders": [{"order": "the ground state's order (spins opposed in none of the Mn–Mn pairs at 3.91 Å and all at 4.68 Å)", "energy_meV_per_magnetic_atom": -52}, {"order": "parallel spins", "energy_meV_per_magnetic_atom": 0}, {"order": "spins opposed in none of the Mn–Mn pairs at 3.91 Å and 2/3 at 4.68 Å", "energy_meV_per_magnetic_atom": 13.8}, {"order": "spins opposed in none of the Mn–Mn pairs at 3.91 Å and 1/3 at 4.68 Å", "energy_meV_per_magnetic_atom": 46}, {"order": "spins opposed in all of the Mn–Mn pairs at 3.91 Å and none at 4.68 Å", "energy_meV_per_magnetic_atom": 148}]}, "structure": {"cell": {"a": 8.14, "c": 3.932}, "sites": [["Ba", "1a", 0, 0, 0], ["Mn", "2c", "1/3", "2/3", 0], ["Ga", "3f", 0.5, 0, 0], ["Ga", "6m", 0.2098, 0.4196, 0.5]], "relaxed_in": "r²SCAN", "starting_structure": "a calculated one, made by putting other elements into a structure from the Materials Project or the Crystallography Open Database and relaxing it with the learned potential PET-OMat"}, "ground_state": {"method": "r²SCAN", "program": "dft", "energy_above_hull_meV_per_atom": 86}, "notes_on_the_results": {"notes": ["By their coarse meshes of k-points, the list's energies can be several meV off.", "Spins are parallel out to 3.93 Å, and opposed in all of the Mn–Mn pairs at 4.70 Å and in all at 6.13 Å. The spins form alternating (100) layers, 2.4 to 4.7 Å apart.", "This is the lowest state found from 14 collinear starts. The list's distances and energies, per Mn, are from rougher runs with fewer k-points, on the structure relaxed from parallel spins. With the two compared states relaxed and with the full k-points, this state lies 69 meV per Mn below parallel spins. The list leaves out further states, from +162 up."]}}